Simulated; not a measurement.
{"formula": "Sc2Zn3Ga", "space_group": "Fmmm", "property": "electric field gradients and quadrupole couplings", "method": {"name": "r²SCAN", "program": "dft", "known_error": "In our tests on 74 crystals, none a known magnet or with a U, 83 quadrupole couplings lay typically 10% from the measured ones, but small ones can be far off, and in four salts with nearly degenerate d orbitals Fe's Mössbauer splittings were mostly 1.6 to 3 times too large."}, "notes": ["The gradients are for atoms at rest. Vzz is the tensor's principal value of largest size. A coupling is the size of eQVzz/h, for the isotope's tabulated quadrupole moment Q (Stone, IAEA, INDC(NDS)-0833, 2021). A site's number counts its element's sites in the structure's order.", "The gradients are those of the magnetic state, whose order, uneven filling of the orbitals or slight distortion can give a site a gradient or an asymmetry that the structure's symmetry forbids. Where it makes a site's atoms differ, the largest is given. An NQR line leaves out the hyperfine field of that order, which would split it."], "caution": "Some of these results are doubtful; see the notes after them.", "structure": {"cell": {"a": 6.444, "b": 8.599, "c": 14.887}, "sites": [["Sc", "8f", 0.25, 0.25, 0.25], ["Sc", "8g", 0.2478, 0, 0], ["Zn", "8i", 0, 0, 0.1659], ["Zn", "16m", 0, 0.2495, 0.0828], ["Ga", "8i", 0, 0, 0.3339]], "relaxed_in": "r²SCAN", "starting_structure": "a calculated one from the Alexandria database"}, "values": {"sites": {"Sc1": {"Vzz_1e21_V_per_m2": -2.36, "asymmetry": 0.03, "isotope": "45Sc", "quadrupole_coupling_size_MHz": 12.5, "highest_NQR_line_MHz": 2.69}, "Sc2": {"Vzz_1e21_V_per_m2": -2.39, "asymmetry": 0.04, "isotope": "45Sc", "quadrupole_coupling_size_MHz": 12.7, "highest_NQR_line_MHz": 2.72}, "Zn1": {"Vzz_1e21_V_per_m2": 6.57, "asymmetry": 0.21, "isotope": "67Zn", "quadrupole_coupling_size_MHz": 19.4, "highest_NQR_line_MHz": 5.76}, "Zn2": {"Vzz_1e21_V_per_m2": 6.66, "asymmetry": 0.21, "isotope": "67Zn", "quadrupole_coupling_size_MHz": 19.6, "highest_NQR_line_MHz": 5.84}, "Ga": {"Vzz_1e21_V_per_m2": 6.96, "asymmetry": 0.03, "Vzz_axis": "along a", "isotope": "69Ga", "quadrupole_coupling_size_MHz": 28.8, "highest_NQR_line_MHz": 14.4}}}, "ground_state": {"method": "r²SCAN", "program": "dft", "energy_above_hull_meV_per_atom": 15, "magnetic_order": "ferromagnetic", "kind_of_order_is_decided_in_this_method": false}, "notes_on_the_results": {"notes": ["By Löwdin's projections, Ga's p orbital along the axis of Vzz holds 1.06 electrons, and the two across it 1.14 each on average. These counts move charge from anions to cations, so they compare only between sites with like neighbours, and to about 0.03 electron. In our tests an imbalance of under 0.2 electron followed the gradient poorly.", "At Sc1, Sc2, Zn1 and Zn2, a coarser mesh of k-points may change the gradient by up to a quarter, or by 0.04 × 10²¹ V/m² where it is small.", "The remaining notes are on the crystal's structure and ground state.", "The magnetic order is undecided, since the lowest states are too close to rank with confidence. DFT often gives a metal weak moments that the real one lacks, so this one's may not be real."]}, "run_times": {"this_property": ["r²SCAN single point with electric field gradients, 2 runs (12 atoms, spin-polarised): 38 s (504 k-points) and 60 s (1,008 k-points) on 16 vCPUs (AMD EPYC).", "r²SCAN single point (12 atoms, 504 k-points, spin-polarised): 59 s on 16 vCPUs (AMD EPYC).", "Together these used 42 vCPU-minutes."]}}